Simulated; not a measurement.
{"formula": "YAgSnS4", "space_group": "Imma", "property": "effective masses", "method": {"name": "r²SCAN without spin–orbit coupling or phonons, as the bare bands' conductivity masses, averaged over each edge's carriers at 300 K", "program": "The DFT code and BoltzTraP2 26.3.1"}, "notes": ["A carrier's mass is the harmonic mean over directions.", "The distance to the next band is the least at one k-point, among the states within 0.1 eV of the edge.", "The remaining notes are on the crystal's structure and ground state.", "r²SCAN puts Cu's and Ag's filled d levels too high, so such a compound's gap is typically 0.6 to 1.1 eV too narrow, and can close."], "caution": "Some of these results are doubtful; see the notes after them.", "structure": {"cell": {"a": 7.694, "b": 7.899, "c": 11.025}, "sites": [["Ag", "4e", 0, 0.25, 0.6232], ["Y", "4a", 0, 0, 0], ["Sn", "4c", 0.25, 0.25, 0.25], ["S", "8h", 0, 0.0246, 0.2505], ["S", "8i", 0.2409, 0.25, 0.0178]], "relaxed_in": "r²SCAN", "starting_structure": "a calculated one from the Alexandria database"}, "values": {"electron_mass_mₑ": 0.21, "electron_masses_by_direction_mₑ": {"along b": 0.17, "along c": 0.23, "along a": 0.27}, "electron_density_of_states_mass_mₑ": 0.2, "effective_density_of_conduction_states_at_300_K_per_cm3": 2.2e+18, "conduction_bottom_at": "Γ", "distance_to_the_next_conduction_band_eV": 0.23, "hole_mass_mₑ": 0.75, "hole_masses_by_direction_mₑ": {"along a": 0.35, "along c": 1.2, "along b": 3.9}, "hole_density_of_states_mass_mₑ": 1.5, "effective_density_of_valence_states_at_300_K_per_cm3": 4.6e+19, "valence_top_at": "Γ", "distance_to_the_next_valence_band_eV": 0.15}, "ground_state": {"method": "r²SCAN", "program": "dft", "energy_above_hull_meV_per_atom": 21, "magnetic_order": "none"}, "notes_on_the_results": {"notes": ["The gap of these bands, 0.37 eV, is well under HSE06's with spin–orbit coupling, 0.89, so a light band's mass is probably too light."], "on_the_method": {"known_error": "These bands' gap is far from HSE06's, which our tests don't cover, and a light band's mass can then be off by a factor of two or more."}}, "run_times": {"this_property": ["r²SCAN single point with band energies, 6 runs (14 atoms, 4×4×4 k-mesh): from 9 s (bands at 38 k-points) to 17 s (bands at 320 k-points) on 16 vCPUs (AMD EPYC), summing to 81 s.", "r²SCAN single point with band energies (14 atoms, 4×4×4 k-mesh, bands at 1 k-point): 13 s on 4 vCPUs (AMD EPYC).", "BoltzTraP2, band interpolation and Boltzmann transport (14 atoms, 5 bands, 453 irreducible k-points): 15 s on 4 vCPUs (AMD EPYC).", "Together these used 23 vCPU-minutes."]}}